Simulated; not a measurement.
{"formula": "Cu6As4S9", "space_group": "P1", "property": "spin–orbit splittings at the band edges", "method": {"name": "r²SCAN with spin–orbit coupling", "program": "dft", "known_error": "In our tests on 11 semiconductors with no atom heavier than tellurium, r²SCAN's split-off energies were typically 5% under the measured ones (in Carrier and Wei, arXiv:cond-mat/0403409), while its gaps are usually too narrow, and its spin splittings have had only one test against measurement (Sakano et al., arXiv:1205.3005)."}, "notes": ["The bands, and so the gap, were made self-consistent with spin–orbit coupling, with no atom moved.", "Coordinates of k are in the reciprocal axes of the conventional cell.", "The remaining notes are on the crystal's structure and ground state.", "r²SCAN puts Cu's and Ag's filled d levels too high, so such a compound's gap is typically 0.6 to 1.1 eV too narrow, and can close."], "caution": "Some of these results are doubtful; see the notes after them.", "values": {"r²SCAN_gap_without_the_coupling_eV": 0.49, "r²SCAN_gap_with_the_coupling_eV": 0.47, "valence_top_at": "Γ", "conduction_bottom_at": "near k = (0.17, −0.19, 0.25)", "valence_spin_splitting_meV": 0, "valence_spin_splitting_coefficient_α_eV_Å": 0.06, "conduction_spin_splitting_meV": 14}, "structure": {"cell": {"a": 9.078, "b": 9.07, "c": 9.829, "alpha": 90.11, "beta": 107.75, "gamma": 109.44}, "sites": [["Cu", "1a", 0, 0, 0], ["Cu", "1a", 0.0441, 0.3502, 0.8063], ["Cu", "1a", 0.1327, 0.0503, 0.3971], ["Cu", "1a", 0.3369, 0.4508, 0.5994], ["Cu", "1a", 0.378, 0.7764, 0.4043], ["Cu", "1a", 0.4468, 0.143, 0.1904], ["Cu", "1a", 0.4979, 0.4978, 0.9969], ["Cu", "1a", 0.5759, 0.1692, 0.6014], ["Cu", "1a", 0.647, 0.5259, 0.3848], ["Cu", "1a", 0.6911, 0.9051, 0.1918], ["Cu", "1a", 0.8043, 0.5962, 0.8066], ["Cu", "1a", 0.8518, 0.9369, 0.6099], ["As", "1a", 0.091, 0.6983, 0.6134], ["As", "1a", 0.1764, 0.3894, 0.2177], ["As", "1a", 0.2558, 0.7536, 0.999], ["As", "1a", 0.2811, 0.0657, 0.7817], ["As", "1a", 0.5095, 0.8319, 0.7843], ["As", "1a", 0.756, 0.2549, 1.0007], ["As", "1a", 0.8713, 0.2854, 0.3738], ["As", "1a", 0.9286, 0.6106, 0.2052], ["S", "1a", 0.054, 0.1022, 0.8004], ["S", "1a", 0.0816, 0.4387, 0.5982], ["S", "1a", 0.1313, 0.7963, 0.3941], ["S", "1a", 0.2015, 0.1509, 0.2019], ["S", "1a", 0.2493, 0.4914, 1.0094], ["S", "1a", 0.3359, 0.1976, 0.6002], ["S", "1a", 0.4014, 0.5328, 0.3963], ["S", "1a", 0.4363, 0.8856, 0.2058], ["S", "1a", 0.4889, 0.2433, 0.9887], ["S", "1a", 0.549, 0.5988, 0.7955], ["S", "1a", 0.5932, 0.9258, 0.5995], ["S", "1a", 0.6343, 0.2735, 0.4048], ["S", "1a", 0.6999, 0.6543, 0.1972], ["S", "1a", 0.7409, 0.9893, 0.9866], ["S", "1a", 0.7831, 0.3352, 0.7942], ["S", "1a", 0.8367, 0.6815, 0.5946], ["S", "1a", 0.8799, 0.0429, 0.4027], ["S", "1a", 0.9964, 0.7473, 0.0107]], "relaxed_in": "r²SCAN", "starting_structure": "a measured one from the Crystallography Open Database"}, "ground_state": {"method": "r²SCAN", "program": "dft", "energy_above_hull_meV_per_atom": 32, "magnetic_order": "none"}, "notes_on_the_results": {"notes": ["r²SCAN's gap with the coupling, 0.47 eV, is well under HSE06's with spin–orbit coupling, 1.09, which can make the spin splittings many times too large.", "Without the coupling, the valence edge at Γ has three levels within 71 meV. With it, the second pair of levels there lies 54 meV lower than the first, and the third 82 meV lower. The closest fit to one threefold level has a split-off energy of 31 meV. That doesn't count as a value, since unrelated levels can fit so small an energy by chance.", "Without the coupling, the conduction edge isn't a threefold level that lies clear of the other bands, so it gets no split-off energy.", "Spins at the valence edge: the band's two branches lie within 1 meV of each other. Near Γ they part by 2αk, with a linear coefficient α of 0.06 eV Å roughly along [0 2 −1], under 0.05 along [0 2 3], and next to nothing at right angles to both. The spins mix Rashba's pattern with Dresselhaus's. Their component along any one axis makes up at most 61% of their squared length, with each direction of k weighted by its splitting squared. Rashba's pattern makes up 31% of the spins' squared length, with the same weights.", "Spins at the conduction edge: the band's two branches lie 14 meV apart, with their spins roughly along [0 0 1]. The edge is a valley away from the k-points at which time reversal makes them meet, so it has no linear coefficient. Of such points the band comes nearest to the edge at Γ, 43 meV higher, near which its branches part by 2αk, with α of 0.11 eV Å roughly along [2 −1 3], under 0.05 roughly along [0 2 1], and next to nothing at right angles to both."]}, "run_times": {"this_property": ["r²SCAN+SOC single point with band energies (38 atoms, 3×3×3 k-mesh, with a search for the band edges over many further k-points): 9.4 min on 16 vCPUs (AMD EPYC)."]}}